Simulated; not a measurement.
{"formula": "BaMgGeS4", "space_group": "P2_1/m", "property": "refractive index and optical absorption", "method": {"name": "r²SCAN+rVV10 by independent particles, moved to HSE06's gap, without excitons, local fields, phonons or spin–orbit coupling", "program": "dft", "known_error": "In our tests on 54 crystals with direct gaps over 1.2 eV, it missed the refractive index measured below the gap by 3% on average, while Abbe numbers were about a quarter too high, and absorption near the edge was often only half the measured."}, "notes": ["The onsets share the error of HSE06's gap. In our tests on 150 semiconductors to which it gave 1 to 4 eV, HSE06 missed the measured gap by 0.3 eV on average, and was up to about 1 eV too narrow in ionic ones.", "Coordinates of k are in the reciprocal axes of the conventional cell.", "The remaining notes are on the crystal's structure and ground state.", "The gap in r²SCAN+rVV10 is typically 20 to 30% too narrow, by our tests."], "caution": "Some of these results are doubtful; see the notes after them.", "values": {"refractive_index_at_long_wavelengths": 2.23, "electronic_permittivity": 4.98, "refractive_index_at_589_nm": 2.32, "refractive_index_at_589_nm_by_polarisation": {"along b": 2.28, "at 6° from a": 2.3, "nearly perpendicular to the ab plane": 2.37}, "birefringence_at_long_wavelengths": 0.082, "birefringence_at_589_nm": 0.086, "abbe_number": 19, "onset_of_direct_absorption_at_1_per_μm_eV": 3.25, "onset_above_band_gap_eV": 0.38, "onset_of_direct_absorption_at_10_per_μm_eV": 4.36, "direct_absorption_at_589_nm_per_μm": 0, "efficiency_of_an_ideal_solar_cell_0.5_μm_thick_by_direct_absorption_percent": 2.0}, "structure": {"cell": {"a": 6.119, "b": 6.819, "c": 8.376, "beta": 105.5}, "sites": [["Ba", "2e", 0.2375, 0.25, 0.0604], ["Mg", "2e", 0.1613, 0.25, 0.5135], ["Ge", "2e", 0.7696, 0.25, 0.6802], ["S", "2e", 0.5223, 0.25, 0.4395], ["S", "2e", 0.6609, 0.25, 0.9086], ["S", "4f", 0.0261, 0.0074, 0.7102]], "relaxed_in": "r²SCAN+rVV10", "starting_structure": "a calculated one from the Alexandria database"}, "ground_state": {"method": "r²SCAN+rVV10", "program": "dft", "energy_above_hull_meV_per_atom": 84, "magnetic_order": "none"}, "notes_on_the_results": {"notes": ["Every transition is moved up by 0.70 eV, which makes the least direct gap 2.98 eV, as in HSE06. The band gap in HSE06 is 2.87 eV, and without phonons nothing is absorbed between the two.", "The transition across r²SCAN+rVV10's least direct gap, at the zone-boundary point k = (0.5, 0, 0), is forbidden or nearly so: its Kane energy 2|p|²/m is under 0.01 eV. The first transition at that point whose mean Kane energy is 1 eV or more lies 1.80 eV higher.", "Some polarisation reaches 1 per μm at 3.04 eV, but from 3.44 to 3.60 eV none does, and only at 4.00 eV do they all. The first polarisation lies along b and the last at 30° from c, 90° apart. In between, the strongest absorption falls back to 0.86 per μm, at 3.51 eV.", "Up to 10 eV, the mean ε₂, smoothed by 0.1 eV, has a peak of 9.4 at 7.1 eV.", "Sunlight (AM1.5G) offers 2.6 mA/cm² above the band gap of 2.87 eV, of which a film 500 nm thick on a mirror, with no reflection at its front, absorbs 0.9 by direct transitions. With only the radiative loss of a perfect absorber with that gap, a film's efficiency would be 2.0%.", "A weaker band lies below the main absorption, and the onset at 1 per μm may be either's.", "The remaining notes are on the crystal's structure and ground state.", "Another structure of this formula, one built by analogy with a form of BaCdGeS₄, in space group Fdd2, lies 74 meV per atom below the crystal."]}, "run_times": {"this_property": ["HSE06 single point with band energies (14 atoms, 30 k-points, bands at 4 k-points): 17 s on 16 vCPUs (AMD EPYC).", "r²SCAN+rVV10 single point with independent-particle optics (14 atoms, 48 k-points, 24-point k-mesh for the optics, 131 bands, k·p interpolation between the k-points): 73 s on 4 vCPUs (AMD EPYC).", "r²SCAN+rVV10 single point with independent-particle optics (14 atoms, 48 k-points, 1 k-point for the optics, 35 empty bands): 28 s on 4 vCPUs (AMD EPYC).", "Together these used 11 vCPU-minutes."]}}